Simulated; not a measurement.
{"material": "amorphous Al₁O₀.₃₃N₀.₇₈ on monolayer WSe₂", "family": "amorphous insulators on monolayer channels", "design": {"channel": "WSe2", "host": "Al", "guest": "Al", "share": 0.3, "nitrogen": 0.7}, "what": "one periodic stack of amorphous Al₁O₀.₃₃N₀.₇₈ and monolayer WSe₂, with two interfaces", "formula": "Al78W12H8N62O28Se24", "method": "A stack is periodic, with one perfect trigonal prismatic sheet of 12 formula units between the two faces of a film of the insulator. The film was melted and quenched alone by the learned potential PET-MAD, with every mass set to 25 u, and four hydrogens on each face, which extra anions balance (two H₂O in an oxide). Restraints kept it within 21 Å, the anions apart, and each hydrogen on an anion near its face. That potential, with D3's dispersion, laid the sheet on the film and set the stack's height. Then r²SCAN+rVV10 relaxed its atoms for up to about eight steps at Γ, and r²SCAN at one other k-point lined up the sheet and the film's middle by the potentials at their atoms. The insulator's edges are medians over 6 cells of the glass alone, which PET-MAD quenched and r²SCAN relaxed. They are from PBE0 with 1/ε∞ of exact exchange, in one snapshot of PET-MAD's zero-point and 300 K vibrations. The sheet is cut from the 2H crystal, as r²SCAN+rVV10 relaxes that. Its edges are the free sheet's in HSE06, each moved as spin–orbit coupling moves r²SCAN's. The code is our DFT code, but for the crystal, the spin–orbit shifts and the glass's ε∞, which are VASP's.", "check_against_measurements": {"summary": "This method failed its check, against 20 barriers for holes by photoemission on MoS₂ and WS₂ of one or more layers. A change of insulator was 1.31 eV off (root mean square), where 0.5 was allowed and predicting no change gives 1.28. The values were 1.0 eV off, and the worst, one each of TiO₂ and ZnO, 2.5 eV. Three changes of channel on silica were 0.95 eV off, against 0.57. Six conduction edges by internal photoemission were from 0.4 eV too low to 1.4 eV too high. These figures are from before hydrogen was tethered to the anions in the melt. The channel's gap, which the barrier for electrons subtracts, is unchecked, as are the density, the permittivity and the bonds.", "properties": {}}, "caveats": ["The barriers rest on the dipoles of the film's faces, which the potential and the assumed amount of hydrogen set, and the standard errors leave that out. The potential feels no long-range field, and nothing keeps a film unpolarised. So a stack's barriers are for the film's middle, between faces whose own can differ by 2 eV. An insulator that is grown on a sheet may meet it quite differently, and its screening of the sheet's gap isn't included.", "A stack has a gap if r²SCAN gives it over 0.3 eV at its one k-point. The others are averaged in, and the mean is unsound if they are the majority.", "By our own rule, a cell is partly crystallised if its cations' strongest Bragg peak is over half a perfect crystal's. Glassy ones have 0.15 to 0.4 of it, and some lie between.", "The hybrid's gaps of these glasses can miss those of real films by about 2 eV either way. Silica's is 9.9 eV against a measured 8.9 (Afanas'ev and Stesmans, 2000).", "The quick quench leaves defects in some films, such as molecules of water, or silicon with under four anions."], "this_stack": {"electron_barrier_ev": 1.001, "hole_barrier_ev": 1.598, "r2scan_gap_at_one_k_point_ev": 1.977}, "mean_of_all_stacks": {"electron_barrier_ev": 0.983, "hole_barrier_ev": 1.617, "percent_with_a_gap": 100.0}, "partly_crystallised": false, "strongest_bragg_peak_of_the_cations": 0.252, "closest_pair_across_without_hydrogen": {"atoms": "Se–O", "angstrom": 3.01}, "hydrogens_on_no_anion": 0, "oxygens_with_two_or_more_hydrogens": 0, "quench_ps": 14.4, "structure_from_learned_potential": {"lattice_angstrom": [[11.424, 0.0, 0.0], [-5.712, 9.894, 0.0], [0.0, 0.0, 25.959]], "sites_fractional": [["W", 0.172, 0.6928, 0.0579], ["Se", 0.8382, 0.3599, 0.994], ["Se", 0.8371, 0.3571, 0.1217], ["W", 0.3387, 0.0252, 0.0576], ["Se", 0.0042, 0.6916, 0.9955], ["Se", 0.0051, 0.6918, 0.1228], ["W", 0.17, 0.1923, 0.0577], ["Se", 0.8367, 0.8586, 0.9956], ["Se", 0.8368, 0.8592, 0.1238], ["W", 0.3379, 0.5252, 0.0573], ["Se", 0.0025, 0.1903, 0.9938], ["Se", 0.0047, 0.193, 0.1222], ["W", 0.504, 0.8581, 0.0571], ["Se", 0.171, 0.5253, 0.9935], ["Se", 0.1704, 0.5259, 0.1209], ["W", 0.5056, 0.3587, 0.0574], ["Se", 0.1679, 0.0229, 0.9952], ["Se", 0.1724, 0.0266, 0.1215], ["W", 0.6707, 0.6917, 0.0591], ["Se", 0.3377, 0.3579, 0.9935], ["Se", 0.3388, 0.3575, 0.1207], ["W", 0.8367, 0.0252, 0.059], ["Se", 0.5058, 0.6914, 0.9936], ["Se", 0.5024, 0.6917, 0.122], ["W", 0.6704, 0.1917, 0.0573], ["Se", 0.3373, 0.8582, 0.993], ["Se", 0.3388, 0.8591, 0.1214], ["W", 0.8371, 0.5248, 0.0587], ["Se", 0.5043, 0.1916, 0.9929], ["Se", 0.5044, 0.1916, 0.1217], ["W", 0.0022, 0.8576, 0.0594], ["Se", 0.6726, 0.5269, 0.994], ["Se", 0.6701, 0.5237, 0.1227], ["W", 0.0041, 0.3583, 0.0576], ["Se", 0.672, 0.0251, 0.9935], ["Se", 0.6683, 0.0251, 0.1216], ["N", 0.0121, 0.9839, 0.4891], ["Al", 0.0293, 0.2797, 0.6585], ["N", 0.5403, 0.5859, 0.2908], ["N", 0.7626, 0.9083, 0.5453], ["Al", 0.3518, 0.9759, 0.8512], ["N", 0.329, 0.6222, 0.8387], ["Al", 0.0427, 0.939, 0.4285], ["O", 0.8689, 0.472, 0.5497], ["Al", 0.4656, 0.5639, 0.525], ["Al", 0.7428, 0.4768, 0.5895], ["N", 0.4472, 0.6994, 0.4993], ["Al", 0.5557, 0.0311, 0.6067], ["Al", 0.6239, 0.1337, 0.8501], ["O", 0.7813, 0.9562, 0.4189], ["Al", 0.0097, 0.4865, 0.7293], ["N", 0.7994, 0.5094, 0.4315], ["Al", 0.599, 0.7272, 0.3458], ["Al", 0.8748, 0.9754, 0.254], ["Al", 0.8871, 0.5919, 0.786], ["Al", 0.1299, 0.4788, 0.2642], ["Al", 0.1631, 0.7796, 0.4444], ["O", 0.5015, 0.9562, 0.8606], ["N", 0.7159, 0.1588, 0.5736], ["O", 0.6765, 0.5826, 0.6866], ["O", 0.7817, 0.0434, 0.232], ["N", 0.069, 0.8517, 0.3015], ["Al", 0.7582, 0.4883, 0.6999], ["Al", 0.5903, 0.8584, 0.5274], ["Al", 0.059, 0.4773, 0.4082], ["O", 0.1268, 0.143, 0.5848], ["N", 0.6939, 0.7415, 0.7764], ["N", 0.9212, 0.8056, 0.8948], ["N", 0.6908, 0.4579, 0.77], ["Al", 0.9085, 0.5284, 0.4839], ["N", 0.65, 0.0709, 0.6697], ["O", 0.7747, 0.2406, 0.8817], ["N", 0.3319, 0.4541, 0.5759], ["N", 0.9283, 0.77, 0.397], ["N", 0.7779, 0.3066, 0.2581], ["Al", 0.8411, 0.0929, 0.5689], ["N", 0.4367, 0.1008, 0.6083], ["O", 0.0541, 0.5815, 0.2626], ["N", 0.9216, 0.0997, 0.634], ["Al", 0.4774, 0.4558, 0.6087], ["N", 0.7029, 0.3635, 0.6482], ["Al", 0.1657, 0.993, 0.2529], ["O", 0.308, 0.1631, 0.5173], ["Al", 0.7251, 0.3492, 0.394], ["N", 0.4805, 0.8619, 0.751], ["Al", 0.7484, 0.7364, 0.5532], ["Al", 0.354, 0.4798, 0.287], ["N", 0.2142, 0.9529, 0.4177], ["Al", 0.1694, 0.3052, 0.5654], ["N", 0.8022, 0.0042, 0.7415], ["Al", 0.8921, 0.3271, 0.8342], ["O", 0.2649, 0.8099, 0.8229], ["N", 0.9379, 0.5926, 0.7121], ["Al", 0.3044, 0.2823, 0.4748], ["N", 0.5782, 0.6369, 0.5855], ["N", 0.0545, 0.0563, 0.3715], ["Al", 0.418, 0.9944, 0.322], ["Al", 0.515, 0.24, 0.6584], ["N", 0.7915, 0.8557, 0.3119], ["Al", 0.1395, 0.2468, 0.2596], ["O", 0.438, 0.3447, 0.6631], ["Al", 0.0977, 0.1825, 0.8001], ["O", 0.2606, 0.5586, 0.312], ["Al", 0.1494, 0.7684, 0.2678], ["Al", 0.3206, 0.1855, 0.8332], ["Al", 0.8747, 0.8825, 0.7611], ["O", 0.7208, 0.6809, 0.491], ["N", 0.2505, 0.3062, 0.8474], ["N", 0.4718, 0.7664, 0.3753], ["O", 0.5611, 0.3772, 0.569], ["Al", 0.1686, 0.9808, 0.3508], ["Al", 0.8455, 0.1768, 0.7524], ["Al", 0.0325, 0.8925, 0.8409], ["O", 0.0291, 0.3083, 0.287], ["Al", 0.2603, 0.9752, 0.6319], ["Al", 0.5653, 0.0505, 0.7319], ["Al", 0.2849, 0.0547, 0.7258], ["N", 0.9807, 0.7814, 0.7842], ["Al", 0.8569, 0.9865, 0.4832], ["N", 0.2121, 0.0113, 0.8658], ["Al", 0.3893, 0.2468, 0.3405], ["N", 0.4832, 0.8583, 0.5813], ["N", 0.4149, 0.4809, 0.7543], ["Al", 0.7697, 0.2464, 0.6458], ["N", 0.2738, 0.3064, 0.3112], ["O", 0.1663, 0.2976, 0.4963], ["O", 0.9797, 0.2495, 0.802], ["N", 0.066, 0.3183, 0.3973], ["Al", 0.1745, 0.6217, 0.8121], ["O", 0.4602, 0.4408, 0.4802], ["O", 0.6028, 0.967, 0.4705], ["Al", 0.0457, 0.0237, 0.641], ["N", 0.3289, 0.2766, 0.4066], ["Al", 0.4639, 0.1984, 0.547], ["N", 0.3198, 0.0802, 0.3097], ["N", 0.0581, 0.0694, 0.2423], ["N", 0.8262, 0.5909, 0.3133], ["Al", 0.5195, 0.7408, 0.6253], ["N", 0.6646, 0.8164, 0.6676], ["N", 0.17, 0.6453, 0.5702], ["N", 0.2481, 0.1677, 0.7669], ["Al", 0.2972, 0.7011, 0.3505], ["Al", 0.4523, 0.7956, 0.4431], ["N", 0.2365, 0.4252, 0.2282], ["N", 0.1263, 0.9084, 0.5848], ["N", 0.1325, 0.6557, 0.3907], ["N", 0.9448, 0.8711, 0.6874], ["O", 0.5495, 0.0298, 0.2761], ["O", 0.3016, 0.8198, 0.3058], ["Al", 0.5885, 0.2697, 0.7775], ["Al", 0.3128, 0.7624, 0.7088], ["N", 0.4761, 0.1541, 0.7232], ["N", 0.6214, 0.6065, 0.3873], ["O", 0.7245, 0.2144, 0.4308], ["Al", 0.0322, 0.4746, 0.5498], ["N", 0.2325, 0.8749, 0.6972], ["Al", 0.1362, 0.0339, 0.5384], ["N", 0.0179, 0.4496, 0.4779], ["Al", 0.9353, 0.6083, 0.3769], ["Al", 0.5029, 0.4352, 0.4137], ["O", 0.9885, 0.0084, 0.8115], ["N", 0.477, 0.1709, 0.8362], ["Al", 0.6089, 0.5697, 0.7529], ["N", 0.3301, 0.8427, 0.4737], ["N", 0.8423, 0.6716, 0.5938], ["Al", 0.2923, 0.5207, 0.7141], ["N", 0.3541, 0.6515, 0.6609], ["N", 0.9802, 0.5027, 0.8113], ["N", 0.6968, 0.1822, 0.7822], ["Al", 0.7354, 0.1311, 0.2738], ["Al", 0.3149, 0.3076, 0.7152], ["Al", 0.331, 0.7594, 0.5356], ["O", 0.2166, 0.0874, 0.6684], ["N", 0.1934, 0.5969, 0.7417], ["N", 0.068, 0.3752, 0.5957], ["Al", 0.8744, 0.4684, 0.289], ["N", 0.901, 0.4184, 0.3575], ["N", 0.7892, 0.1084, 0.3412], ["Al", 0.4245, 0.8023, 0.82], ["Al", 0.8975, 0.776, 0.3249], ["O", 0.0278, 0.7058, 0.4949], ["O", 0.2039, 0.8853, 0.2172], ["Al", 0.0183, 0.2864, 0.4681], ["N", 0.9118, 0.3112, 0.6984], ["Al", 0.3456, 0.4827, 0.8182], ["O", 0.5204, 0.1422, 0.4933], ["Al", 0.2387, 0.5429, 0.6082], ["O", 0.4957, 0.0286, 0.3859], ["Al", 0.6467, 0.521, 0.3291], ["Al", 0.6734, 0.0481, 0.4015], ["N", 0.5719, 0.351, 0.3614], ["Al", 0.6337, 0.8358, 0.74], ["Al", 0.1711, 0.2456, 0.3738], ["Al", 0.3948, 0.0159, 0.4456], ["Al", 0.7699, 0.9988, 0.6719], ["Al", 0.6981, 0.152, 0.4985], ["Al", 0.03, 0.7324, 0.566], ["N", 0.1858, 0.3434, 0.6937], ["Al", 0.7806, 0.7412, 0.6563], ["Al", 0.8702, 0.9995, 0.36], ["Al", 0.7671, 0.658, 0.4315], ["Al", 0.936, 0.278, 0.3461], ["Al", 0.0358, 0.7829, 0.715], ["N", 0.8746, 0.1531, 0.5001], ["H", 0.7446, 0.3077, 0.2218], ["H", 0.5788, 0.6263, 0.2555], ["H", 0.512, 0.9766, 0.2453], ["H", 0.2683, 0.4454, 0.1913], ["H", 0.8221, 0.7653, 0.8855], ["H", 0.1993, 0.0215, 0.9043], ["H", 0.9297, 0.7334, 0.9142], ["H", 0.2241, 0.3147, 0.8842]]}, "structure_after_r2scan": {"lattice_angstrom": [[11.424, 0.0, 0.0], [-5.712, 9.894, 0.0], [0.0, 0.0, 25.959]], "sites_fractional": [["W", 0.2127, 0.7657, 0.0561], ["Se", 0.88, 0.4318, 0.9902], ["Se", 0.8788, 0.4323, 0.1191], ["W", 0.3803, 0.0989, 0.0553], ["Se", 0.0486, 0.767, 0.9913], ["Se", 0.044, 0.7633, 0.1199], ["W", 0.2119, 0.2658, 0.0556], ["Se", 0.8798, 0.9331, 0.9911], ["Se", 0.8774, 0.9302, 0.1203], ["W", 0.3798, 0.5994, 0.0548], ["Se", 0.0445, 0.2645, 0.9912], ["Se", 0.0444, 0.2649, 0.1199], ["W", 0.5461, 0.9321, 0.055], ["Se", 0.2122, 0.5993, 0.991], ["Se", 0.213, 0.5991, 0.1198], ["W", 0.547, 0.4313, 0.0542], ["Se", 0.2119, 0.0991, 0.9922], ["Se", 0.2135, 0.099, 0.1198], ["W", 0.7126, 0.7657, 0.0548], ["Se", 0.3786, 0.4318, 0.9905], ["Se", 0.3826, 0.4327, 0.1181], ["W", 0.878, 0.0978, 0.0561], ["Se", 0.546, 0.7657, 0.9903], ["Se", 0.546, 0.7654, 0.1195], ["W", 0.7128, 0.2651, 0.0545], ["Se", 0.3784, 0.9315, 0.9909], ["Se", 0.3806, 0.9327, 0.1198], ["W", 0.8799, 0.5989, 0.0544], ["Se", 0.5461, 0.2641, 0.9899], ["Se", 0.5471, 0.2658, 0.1193], ["W", 0.0446, 0.9309, 0.0559], ["Se", 0.7126, 0.599, 0.9903], ["Se", 0.713, 0.5983, 0.1188], ["W", 0.0459, 0.4322, 0.0553], ["Se", 0.7127, 0.0973, 0.9909], ["Se", 0.7111, 0.0992, 0.1197], ["N", 0.0046, 0.9708, 0.4892], ["Al", 0.0201, 0.263, 0.6597], ["N", 0.5334, 0.573, 0.2911], ["N", 0.7543, 0.8927, 0.5458], ["Al", 0.3439, 0.9578, 0.8523], ["N", 0.3213, 0.6048, 0.8399], ["Al", 0.0351, 0.9258, 0.4285], ["O", 0.8589, 0.4568, 0.5501], ["Al", 0.4546, 0.5485, 0.5259], ["Al", 0.7328, 0.4616, 0.5901], ["N", 0.4385, 0.6855, 0.4999], ["Al", 0.5472, 0.0154, 0.6076], ["Al", 0.6156, 0.1174, 0.8509], ["O", 0.7732, 0.9445, 0.419], ["Al", 0.0012, 0.4694, 0.7312], ["N", 0.7925, 0.496, 0.4317], ["Al", 0.5907, 0.7133, 0.3467], ["Al", 0.8693, 0.9652, 0.2541], ["Al", 0.8789, 0.5758, 0.7865], ["Al", 0.1217, 0.4665, 0.2647], ["Al", 0.1551, 0.7663, 0.4451], ["O", 0.4947, 0.9397, 0.8611], ["N", 0.7074, 0.143, 0.5743], ["O", 0.6693, 0.5669, 0.688], ["O", 0.7724, 0.0278, 0.2314], ["N", 0.062, 0.8398, 0.3008], ["Al", 0.7497, 0.4715, 0.7009], ["Al", 0.5821, 0.844, 0.5283], ["Al", 0.0496, 0.4629, 0.4086], ["O", 0.1206, 0.1296, 0.5855], ["N", 0.6855, 0.7251, 0.7773], ["N", 0.9039, 0.7815, 0.8952], ["N", 0.6831, 0.4417, 0.7711], ["Al", 0.9006, 0.5151, 0.4845], ["N", 0.6416, 0.0549, 0.6704], ["O", 0.7655, 0.2281, 0.8825], ["N", 0.3218, 0.4392, 0.5768], ["N", 0.921, 0.7565, 0.3969], ["N", 0.767, 0.2923, 0.2584], ["Al", 0.833, 0.0773, 0.5696], ["N", 0.4278, 0.085, 0.6089], ["O", 0.0463, 0.5695, 0.2623], ["N", 0.9132, 0.0826, 0.6345], ["Al", 0.4667, 0.439, 0.6092], ["N", 0.6937, 0.3474, 0.6488], ["Al", 0.1609, 0.9828, 0.253], ["O", 0.2998, 0.1485, 0.5175], ["Al", 0.7178, 0.3358, 0.3944], ["N", 0.4729, 0.8454, 0.7518], ["Al", 0.7388, 0.7204, 0.554], ["Al", 0.3463, 0.468, 0.2871], ["N", 0.207, 0.9391, 0.4177], ["Al", 0.1597, 0.2904, 0.5658], ["N", 0.7951, 0.9882, 0.7424], ["Al", 0.8838, 0.3117, 0.8352], ["O", 0.2583, 0.7928, 0.8235], ["N", 0.9295, 0.5758, 0.7131], ["Al", 0.2957, 0.2682, 0.4751], ["N", 0.5686, 0.6195, 0.5858], ["N", 0.0471, 0.0429, 0.3716], ["Al", 0.4102, 0.9814, 0.322], ["Al", 0.5055, 0.2241, 0.6593], ["N", 0.7849, 0.8434, 0.3117], ["Al", 0.1328, 0.2358, 0.2591], ["O", 0.4282, 0.3285, 0.6637], ["Al", 0.0884, 0.1651, 0.8014], ["O", 0.252, 0.5454, 0.3126], ["Al", 0.1438, 0.7576, 0.2672], ["Al", 0.3098, 0.1661, 0.8349], ["Al", 0.8673, 0.8665, 0.7621], ["O", 0.7164, 0.6676, 0.4916], ["N", 0.2404, 0.2877, 0.8488], ["N", 0.4632, 0.752, 0.3762], ["O", 0.5517, 0.3609, 0.5696], ["Al", 0.1611, 0.9671, 0.3507], ["Al", 0.8368, 0.1601, 0.7535], ["Al", 0.0219, 0.8741, 0.8422], ["O", 0.021, 0.2955, 0.2871], ["Al", 0.2517, 0.9595, 0.6328], ["Al", 0.557, 0.0341, 0.7328], ["Al", 0.2769, 0.0374, 0.7272], ["N", 0.9723, 0.765, 0.7851], ["Al", 0.8483, 0.9719, 0.4836], ["N", 0.2023, 0.9902, 0.8672], ["Al", 0.3811, 0.2343, 0.3408], ["N", 0.4741, 0.8421, 0.5825], ["N", 0.4056, 0.4619, 0.7555], ["Al", 0.7609, 0.2305, 0.6463], ["N", 0.2665, 0.2941, 0.3111], ["O", 0.1582, 0.2845, 0.4967], ["O", 0.9703, 0.2327, 0.8034], ["N", 0.0567, 0.3039, 0.3975], ["Al", 0.1672, 0.6051, 0.8132], ["O", 0.4513, 0.4272, 0.4809], ["O", 0.5946, 0.9526, 0.4711], ["Al", 0.0381, 0.0074, 0.6414], ["N", 0.3215, 0.2651, 0.4068], ["Al", 0.4553, 0.1829, 0.5474], ["N", 0.3123, 0.0681, 0.3099], ["N", 0.0523, 0.0586, 0.2418], ["N", 0.819, 0.5777, 0.3136], ["Al", 0.5112, 0.7242, 0.6262], ["N", 0.6572, 0.8004, 0.6681], ["N", 0.1617, 0.63, 0.5711], ["N", 0.2383, 0.1488, 0.7684], ["Al", 0.2885, 0.6875, 0.3512], ["Al", 0.4449, 0.783, 0.4439], ["N", 0.2283, 0.4151, 0.228], ["N", 0.1154, 0.8948, 0.5863], ["N", 0.1239, 0.642, 0.3914], ["N", 0.9379, 0.8558, 0.6887], ["O", 0.54, 0.0157, 0.2752], ["O", 0.2936, 0.8065, 0.3064], ["Al", 0.5794, 0.253, 0.7786], ["Al", 0.305, 0.7451, 0.71], ["N", 0.4683, 0.1384, 0.724], ["N", 0.6136, 0.5925, 0.388], ["O", 0.7175, 0.2007, 0.4311], ["Al", 0.023, 0.4594, 0.5506], ["N", 0.2249, 0.8583, 0.6977], ["Al", 0.1281, 0.0203, 0.5387], ["N", 0.0093, 0.4354, 0.4785], ["Al", 0.9276, 0.5944, 0.3771], ["Al", 0.4957, 0.4213, 0.4145], ["O", 0.9792, 0.9918, 0.8138], ["N", 0.4668, 0.1518, 0.8369], ["Al", 0.6004, 0.553, 0.7541], ["N", 0.322, 0.8295, 0.4746], ["N", 0.8339, 0.6569, 0.595], ["Al", 0.2831, 0.5025, 0.7153], ["N", 0.3459, 0.6338, 0.6621], ["N", 0.9722, 0.4863, 0.8113], ["N", 0.6882, 0.1659, 0.7832], ["Al", 0.7259, 0.1163, 0.273], ["Al", 0.3044, 0.288, 0.7163], ["Al", 0.3224, 0.7444, 0.5362], ["O", 0.2087, 0.0713, 0.6698], ["N", 0.1854, 0.5797, 0.7429], ["N", 0.0589, 0.3603, 0.5969], ["Al", 0.8661, 0.4552, 0.2888], ["N", 0.894, 0.4059, 0.3576], ["N", 0.7804, 0.0948, 0.3409], ["Al", 0.4179, 0.7855, 0.8211], ["Al", 0.8911, 0.7636, 0.3247], ["O", 0.0204, 0.6921, 0.4959], ["O", 0.203, 0.8776, 0.2174], ["Al", 0.0099, 0.2723, 0.4685], ["N", 0.902, 0.2943, 0.6996], ["Al", 0.3382, 0.4652, 0.8199], ["O", 0.5126, 0.128, 0.4936], ["Al", 0.2298, 0.5282, 0.6091], ["O", 0.488, 0.0144, 0.386], ["Al", 0.6395, 0.5082, 0.3295], ["Al", 0.6658, 0.0348, 0.4015], ["N", 0.5643, 0.338, 0.3623], ["Al", 0.6256, 0.8192, 0.7407], ["Al", 0.1632, 0.2322, 0.3739], ["Al", 0.387, 0.0021, 0.4457], ["Al", 0.7617, 0.983, 0.6728], ["Al", 0.6904, 0.1372, 0.499], ["Al", 0.0191, 0.7186, 0.5667], ["N", 0.1748, 0.3246, 0.6959], ["Al", 0.7739, 0.726, 0.6582], ["Al", 0.8624, 0.986, 0.3601], ["Al", 0.7605, 0.6449, 0.4319], ["Al", 0.9274, 0.2645, 0.346], ["Al", 0.028, 0.7664, 0.7158], ["N", 0.8664, 0.1386, 0.5008], ["H", 0.723, 0.2922, 0.2242], ["H", 0.5728, 0.6142, 0.256], ["H", 0.5005, 0.9625, 0.2445], ["H", 0.2602, 0.436, 0.1912], ["H", 0.8091, 0.762, 0.8861], ["H", 0.1906, 0.0001, 0.9057], ["H", 0.8934, 0.691, 0.9052], ["H", 0.2127, 0.2964, 0.8855]]}, "definitions": "The barrier for holes is the channel's valence edge less the insulator's, and that for electrons is the insulator's conduction edge less the channel's. By our own rule, the glass's valence edge passes over one filled level for every 20 anions, which in oxides usually puts it 0.2 to 0.7 eV under the highest, and with nitrogen can put it further. Its conduction edge passes over up to as many empty levels that are spread over fewer than ten atoms.", "run_times": ["r²SCAN and HSE06 on the channel in our DFT code, 2 runs (3 to 12 atoms): 24 to 45 s each on 16 vCPUs (AMD EPYC, Intel Xeon).", "melt, quench and vibrations of the glass with PET-MAD, 6 runs (135 atoms): 2,981 to 3,969 s each on 4 vCPUs (AMD EPYC).", "r²SCAN relaxation of the glass in our DFT code, 6 runs (135 atoms): 101 to 313 s each on 16 vCPUs (AMD EPYC, Intel Xeon).", "levels of the glass in our DFT code, once with HSE06 and twice with dielectric-dependent PBE0, 6 runs (135 atoms): 125 to 267 s each on 16 vCPUs (AMD EPYC).", "melt and quench of the film with PET-MAD, 16 runs (176 atoms): 951 to 3,625 s each on 4 vCPUs (AMD EPYC, Intel Xeon).", "relaxation of the sheet on the film with PET-MAD and D3, 16 runs (212 atoms): 195 to 1,194 s each on 4 vCPUs (AMD EPYC, Intel Xeon).", "r²SCAN+rVV10 relaxation of the stack in our DFT code, 16 runs (212 atoms): 58 to 149 s each on 16 vCPUs (AMD EPYC, Intel Xeon)."]}